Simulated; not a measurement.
{"formula": "MoSeS", "space_group": "R3m", "property": "point defect", "of": {"defect": "interstitial S"}, "method": {"name": "HSE06 supercell at one k-point, with the atoms held where r²SCAN+rVV10 left them after a search in PBEsol, and corrected for its size", "program": "VASP 6.6.1, with our DFT code for the band gap and the permittivities, and pydefect 0.10.1 for the correction", "known_error": "This sort of defect wasn't checked systematically, but donors' levels deeper than 0.1 eV were 0.3 eV from measured ones on average, and anion vacancies' 0.5 eV."}, "notes": ["Charges from +2 to −2 were calculated, in a supercell of 48 atoms whose images lie 9.8 Å apart. There, at one mean-value k-point, away from Γ, VASP relaxed 19 defect structures with PBEsol, and then, with r²SCAN+rVV10, the best at each charge that the defect held. A relaxation stops, often at its first step in the second functional, once it is predicted to gain under 4 meV more in the first or 8 meV in the second, and that gain is counted. One that runs out of steps may have up to 50 meV left. The size correction (after Kumagai and Oba) uses a static permittivity of 6.6 to 16.0 by axis.", "Only its likeliest places were calculated, so a lower one may have been missed. Only the nearest neighbours are listed, so longer bonds may be left out."], "caution": "The crystal's structure or ground state is in some doubt; see the notes after the results.", "structure": {"cell": {"a": 3.241, "c": 19.07}, "sites": [["Mo", "3a", 0, 0, 0], ["Se", "3a", 0, 0, 0.2447], ["S", "3a", 0, 0, 0.4131]], "relaxed_in": "r²SCAN+rVV10", "starting_structure": "a calculated one from the Open Quantum Materials Database"}, "values": {"host_band_gap_eV": 1.38, "stable_charges": [0], "transition_levels": []}, "ground_state": {"method": "r²SCAN+rVV10", "program": "our DFT code", "energy_above_hull_meV_per_atom": 7, "magnetic_order": "none"}, "notes_on_the_results": {"notes": ["VASP then ran HSE06 on three of the defect's structures and on the perfect cell, with the atoms held. Those are the states that were stable in r²SCAN or might become so, and the hybrid hasn't tested any other charge. The valence-band top is the perfect cell's highest level, moved by r²SCAN's step from its k-point to the true top, and the gap of 1.4 eV is HSE06's by our DFT code.", "The defect is neutral at every Fermi level, with no level found in the gap. No positive state was found to be stable in the gap (though the crossing (+2/0) lies only 0.04 eV inside the valence band). No negative state was found to be stable in the gap.", "Counting from the valence-band top, the study from r²SCAN+rVV10's energies, in the same gap, has no level in the gap.", "At a charge of 0, it has 1 S at 1.95 Å and 1 Se at 2.40 Å.", "The remaining notes are on the crystal's structure and ground state.", "At its size, the gap in r²SCAN+rVV10 is typically 20 to 40% too narrow, by our tests, and can be under half the real one."]}, "run_times": {"this_property": ["Our DFT code, r²SCAN single point, 2 runs (3 atoms): 3 s (196 k-points) and 4 s (722 k-points) on 4 vCPUs (AMD EPYC).", "Our DFT code, r²SCAN single point with band energies, 3 runs (3 atoms): from 4 s (196 k-points, bands at 37 k-points) to 6 s (432 k-points, bands at 4 k-points) on 4 vCPUs (AMD EPYC), summing to 16 s.", "Our DFT code, HSE06 single point with band energies (3 atoms, 432 k-points, bands at 3 k-points): 39 s on 16 vCPUs (AMD EPYC).", "Our DFT code, r²SCAN DFPT Γ-point phonons, permittivity and Born charges with their ground state (3 atoms, 338 k-points, further k-points of its own for the field's response): 28 s on 4 vCPUs (AMD EPYC).", "pydefect, finite-size charge corrections, 18 runs: 2 to 4 s each on 4 vCPUs, summing to 42 s.", "Its runs, timed or not, include those on the perfect crystal, and the semilocal search for the defect's structures."]}}